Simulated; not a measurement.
{"formula": "CuInZrSe3", "space_group": "P2_1/m", "property": "relaxed structure and formation energy", "method": {"name": "r²SCAN", "program": "dft", "known_error": "On compounds other than oxides and halides in our tests, it missed measured formation enthalpies by 0.06 eV per atom and volumes by 1.6% on average. Its competing phases and elements may have used any of our builds. Put on one zero, their energies agreed within 0.13 meV per atom in nine of ten, but about one magnetic run in fifty ended in another state."}, "notes": ["A learned potential took the relaxation's first steps, and DFT finished it. No distortion of lower symmetry was looked for, except any that an order of spins or orbitals brings, so the crystal may be unstable against one.", "The hull is built from a list of measured and predicted phases of these elements, in the same method. Most of those were relaxed by a learned potential and then loosely by DFT, which in a few left the potential's cell as it was.", "In our tests the cohesive energies of 22 transition metals missed by 0.4 eV per atom on average, and a compound carries its elements' errors in proportion.", "A label such as Se1 counts that element's sites, in the structure's order.", "Our list of phases has no other structure of this formula, so none was compared.", "r²SCAN puts Cu's and Ag's filled d levels too high, so such a compound's gap is typically 0.6 to 1.1 eV too narrow, and can close."], "caution": "Some of these results are doubtful; see the notes after them.", "values": {"formation_energy_eV_per_atom": -0.95, "energy_above_hull_meV_per_atom": 66, "cohesive_energy_eV_per_atom": 4.21, "band_gap_eV": 0.52, "gap_is_direct": false, "least_direct_gap_eV": 0.61, "density_g_per_cm3": 5.72, "volume_Å3_per_atom": 24.51, "magnetic_order": "none", "dimensions_of_bonding": 3, "is_polar": false, "nearest_neighbours_Å": {"Cu–Se": 2.42, "Zr–Se": 2.63, "In–Se": 3.23}, "neighbours": {"Cu": "4 Se (1 at 2.42, 2 at 2.47 and 1 at 2.51 Å), 2 Cu at 2.76 Å and 2 Zr at 3.05 Å [CuSe₄ tetrahedron, angles 103 to 113°]", "In": "7 Se at 3.23 to 3.62 Å", "Zr": "6 Se at 2.63 to 2.78 Å and 2 Cu at 3.05 Å [ZrSe₆ octahedron, angles 82 to 100°]", "Se1": "1 Cu at 2.42 Å, 2 Zr at 2.69 Å and 2 In at 3.28 Å", "Se2": "3 Zr (2 at 2.75 and 1 at 2.78 Å) and 2 In at 3.23 Å", "Se3": "3 Cu (2 at 2.47 and 1 at 2.51 Å), 1 Zr at 2.63 Å and 3 In (2 at 3.34 and 1 at 3.62 Å)"}, "shortest_distances_of_other_pairs_Å": {"In–In": 3.86, "Zr–Zr": 3.86, "Cu–In": 3.87}, "lowest_mixture_of_other_formulas": [{"formula": "ZrSe2", "space_group": "P-3m1", "share_of_atoms": 0.5, "formation_energy_eV_per_atom": -1.577, "structure_is_from": "the Materials Project"}, {"formula": "InSe", "space_group": "P6_3/mmc", "share_of_atoms": 0.333, "formation_energy_eV_per_atom": -0.682, "structure_is_from": "the Materials Project"}, {"formula": "Cu", "share_of_atoms": 0.167}], "energy_above_that_mixture_meV_per_atom": 66}, "structure": {"cell": {"a": 8.103, "b": 3.856, "c": 10.15, "beta": 111.98}, "sites": [["Cu", "2e", 0.0787, 0.25, 0.1014], ["In", "2e", 0.2747, 0.25, 0.8015], ["Zr", "2e", 0.6976, 0.25, 0.6673], ["Se", "2e", 0.0744, 0.25, 0.3389], ["Se", "2e", 0.5577, 0.25, 0.3715], ["Se", "2e", 0.7569, 0.25, 0.9402]], "relaxed_in": "r²SCAN", "before_relaxation": {"source": "a calculated one from the Open Quantum Materials Database", "space_group": "P2_1/m", "cell": {"a": 8.152, "b": 3.864, "c": 10.04, "beta": 111.36}, "sites": [["Cu", "2e", 0.0786, 0.25, 0.1032], ["In", "2e", 0.2738, 0.25, 0.7969], ["Zr", "2e", 0.7012, 0.25, 0.667], ["Se", "2e", 0.0733, 0.25, 0.3456], ["Se", "2e", 0.5531, 0.25, 0.3686], ["Se", "2e", 0.7567, 0.25, 0.9435]]}}, "notes_on_the_results": {"notes": ["With a gap as narrow as this crystal's, r²SCAN can put the wrong valley lowest, as it does in Ge.", "Through its 4 Se, Cu shares edges with 2 Cu, 3 In and 2 Zr, and corners with 2 Cu (Cu–Se–Cu 103°), 5 In and 1 Zr. Through its 7 Se, In shares faces with 2 In and 1 Zr, edges with 3 Cu, 2 In and 1 Zr, and corners with 5 Cu and 8 Zr. Through its 6 Se, Zr shares a face with 1 In, edges with 2 Cu, 1 In and 4 Zr, and corners with 1 Cu and 8 In.", "The formation energy is relative to fcc Cu, tetragonal In, ω-Zr (lower in r²SCAN than its usual form) and trigonal Se.", "No moments survive from a start with parallel spins.", "The band gap is indirect, from a point near k = (0.38, 0.03, −0.41) to a point near k = (0.12, 0, 0.19). The least direct gap lies at a point near k = (0.11, 0, 0.11). Here k is in the reciprocal axes of the conventional cell."]}, "run_times": {"relaxation_and_ground_state": ["The learned potential PET-MAD, first guess at the structure, which DFT may not use (12 atoms): 13 s on 4 vCPUs (Intel Xeon).", "r²SCAN single point, 2 runs (12 atoms): 22 s (36 k-points, spin-polarised) and 34 s (144 k-points) on 4 vCPUs (Intel Xeon).", "r²SCAN relaxation, 2 runs (12 atoms): 12 s (140 k-points, 2 steps) and 23 s (60 k-points, 10 steps) on 16 vCPUs.", "r²SCAN single point with band energies (12 atoms, 72 k-points, bands at 150 k-points): 26 s on 16 vCPUs (Intel Xeon).", "r²SCAN single point with band energies, 2 runs (12 atoms, 72 k-points): 25 s (bands at 15 k-points) and 41 s (bands at 32 k-points) on 4 vCPUs (Intel Xeon).", "Together these used 25 vCPU-minutes."]}}